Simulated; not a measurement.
{"formula": "CoRhSn4", "space_group": "C2/c", "property": "magnetic ground state among collinear orders", "method": {"name": "r²SCAN", "program": "dft", "known_error": "On metals of V to Ni other than oxides and halides in our tests, it told rightly whether a magnet has a net moment or is an antiferromagnet in 82 of 96, made strong magnets' net moments 14% too large on average, and gave moments to 13 of 22 that have no magnetic order. Its competing phases and elements may have used any of our builds. Put on one zero, their energies agreed within 0.13 meV per atom in nine of ten, but about one magnetic run in fifty ended in another state."}, "notes": ["The moments are spins alone, and a site's is that within a sphere whose radius is about 0.4 of its atom's shortest bond.", "The values with spin–orbit coupling rest on a further run, with no atom moved and the spins started along c. All the others leave it out.", "r²SCAN puts the magnetic metals Cr, Fe and Co too low in energy beside many of their compounds, so one that has been made can seem unstable, most of all where that element is among its competing phases. r²SCAN puts grey tin, the reference for Sn, about 0.1 eV per atom too far below white tin, the metal (against the real difference in Mehl et al., arXiv:2010.07168). So a metal's formation energy can be about 0.1 eV too high for each Sn atom, as our fit to measured intermetallics also finds, with a wide scatter. That changes its energy above the hull only where elemental Sn is a competing phase.", "Plain r²SCAN's moments in the antiferromagnetic metals that we tested were about right where the measured ones are large, but 1 to 2 μB too high where those are about 2 μB or less. Plain r²SCAN also gives moments, small or large, to many metals that have no magnetic order."], "caution": "Some of these results are doubtful; see the notes after them.", "structure": {"cell": {"a": 8.396, "b": 14.299, "c": 5.77, "beta": 132.58}, "sites": [["Co", "4e", 0, 0.2039, 0.25], ["Rh", "4e", 0, 0.5308, 0.25], ["Sn", "8f", 0.1601, 0.3335, 0.6509], ["Sn", "8f", 0.1729, 0.0691, 0.6465]], "relaxed_in": "r²SCAN", "starting_structure": "a calculated one from the Alexandria database"}, "values": {"magnetic_order": "antiferromagnetic", "kind_of_order_is_decided_in_this_method": true, "net_moment_μB_per_formula_unit": 0.0, "site_moments_μB": {"Co": [0.66, -0.66], "Rh": [0.04, -0.04]}, "with_spin_orbit": {"sizes_of_spin_moments_μB": {"Co": 0.62}}, "without_it_on_the_same_k_points": {"sizes_of_spin_moments_μB": {"Co": 0.64}}, "list_of_orders": [{"order": "the ground state's order (spins opposed in none of the Co–Co pairs at 5.76 Å and all at 6.48 Å)", "energy_meV_per_magnetic_atom": -4.6}, {"order": "spins opposed in all of the Co–Co pairs at 5.76 Å and half at 6.48 Å (0.4 μB on Co)", "energy_meV_per_magnetic_atom": -2.3}, {"order": "parallel spins (0.3 μB on Co)", "energy_meV_per_magnetic_atom": -1.4}, {"order": "no moments", "energy_meV_per_magnetic_atom": 0}]}, "ground_state": {"method": "r²SCAN", "program": "dft", "energy_above_hull_meV_per_atom": 137}, "notes_on_the_results": {"notes": ["By their coarse meshes of k-points, the list's energies can be several meV off.", "Spins are parallel out to 6.18 Å, and opposed in all of the Co–Co pairs at 6.51 Å and in none at 6.64 Å. The spins form alternating (1 0 −1) layers, 2.9 Å apart. DFT often gives a metal weak moments that the real one lacks, so this one's may not be real.", "This is the lowest state found from 11 collinear starts. The list's distances and energies, per Co, are from rougher runs with fewer k-points, on the structure relaxed from parallel spins. With the two compared states relaxed and with the full k-points, this state lies 7.8 meV per Co below the state without moments."]}}